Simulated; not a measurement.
{"formula": "KF", "space_group": "Fm-3m", "property": "sound speeds, the Debye temperature, and rough estimates of the thermal conductivity", "method": {"name": "Christoffel's equation for sound, starting from the crystal as relaxed in BEEF-vdW", "program": "VASP 6.6.1", "run_in": "BEEF-vdW", "by_quantity": ["Debye temperature, longitudinal speed of sound, transverse speed of sound: BEEF-vdW, from the elastic constants"], "in_general": "The elastic constants, from strained cells in the ground state's own method, give the speeds and the Debye temperature. Cahill's model gives the conductivity of a glass, and Slack's formula a rough one for the crystal, with no scattering calculated and the anharmonicity guessed from Poisson's ratio. In our test on 51 measured crystals, with r²SCAN's elastic constants, Slack's was typically off by a factor of 2.6, either way. The ground state's own program gives the stresses. Our own scripts fit the elastic constants to them, and apply the published formulas."}, "values": {"longitudinal_sound_speed_of_a_polycrystal_in_km/s": 4.55, "shear_sound_speed_of_a_polycrystal_in_km/s": 2.63, "Debye_mean_of_the_sound_speeds_in_km/s": 2.91, "highest_sound_speed_in_any_direction_in_km/s": 4.85, "lowest_sound_speed_in_any_direction_in_km/s": 2.4, "acoustic_impedance_of_a_polycrystal_in_MRayl": 10.6, "Debye_temperature_from_the_elastic_constants_in_K": 315, "least_lattice_thermal_conductivity_at_300_K_by_Cahill's_model_in_W/(m_K)": 0.67, "lattice_thermal_conductivity_at_300_K_by_Slack's_formula_in_W/(m_K)": 7.5}, "structure": {"cell": {"a": 5.493}, "sites": [["K", "4a", 0, 0, 0], ["F", "4b", 0.5, 0.5, 0.5]], "relaxed_in": "BEEF-vdW", "starting_structure": "a measured one from the Crystallography Open Database"}, "notes_on_the_results": {"notes": ["Sound, from the elastic constants by VASP's BEEF-vdW: in a polycrystal 4.55 km/s lengthwise and 2.63 in shear, from a bulk modulus of 26.6 GPa, a shear modulus of 16.1 GPa and a density of 2.33 g/cm³. Its acoustic impedance is 10.6 MRayl.", "The three waves' speeds in km/s are 4.85, 2.40 and 2.40 along a. Over all directions they range from 2.40 to 4.85.", "Debye temperature: 315 K, from a mean speed of 2.91 km/s, which is over the single crystal's directions and weights the slowest waves most.", "Cahill's model gives 0.67 W/(m K) at 300 K for the conductivity that its lattice would have as a glass, which is roughly the least that it could have.", "Slack's formula gives 7.5 W/(m K) at 300 K, for 2 atoms in the primitive cell and a Grüneisen parameter of 1.49, which is only guessed from Poisson's ratio, 0.25. No scattering of phonons was calculated."]}, "run_times": {"this_calculation": ["The learned potential PET-OMat, finite-difference Hessian to precondition DFT's relaxation, 2 runs (2 atoms): 1 s each on 4 vCPUs (AMD EPYC).", "VASP, BEEF-vdW relaxation in a fixed cell for the elastic constants, 2 runs (2 atoms, 432 k-points, 1 step): 23 s each on 16 vCPUs (AMD EPYC).", "Together these used 12 vCPU-minutes."]}}